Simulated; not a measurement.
{"formula": "Sr2BiAlS5", "space_group": "Cmc2_1", "property": "spontaneous polarisation and its reversal", "method": {"name": "r²SCAN, by the Berry phase along a path from a relaxed non-polar structure, at 0 K", "program": "The DFT code, with our own scripts for that structure, the path, the branch and the barrier", "known_error": "In our tests on 22 ferroelectric phases, the polarisation at 0 K was typically 28% from the one measured at finite temperature and usually too high, by half or more in all five with barriers under 5 meV per atom. At worst it was 6.6 times the measured one in SrBi₂Ta₂O₉ and 3.5 times in Sn₂P₂S₆, or 1.9 and 2.3 times other published values, which we took up only after seeing those misses. No measurement tests the barrier or the field."}, "notes": ["The polarisation is the change from the reference, a non-polar structure halfway to the reversed crystal, on the one branch that the Berry phase follows over 6 points of a path from there to the crystal, which are interpolated and not relaxed. It is the charge that this route carries, and one that moves other atoms, or turns whole molecules, can give another size or the opposite sign.", "The reference was relaxed with its symmetry held, and is given with its own axes, origin and order of sites.", "The ideal field comes from the path's steepest slope of the energy against the polarisation, with the whole crystal turning over at once. Real crystals switch at far lower fields, by moving the walls between domains, if they don't break down first.", "The search went on to far references, which take a large shear, or a shift of over 1.2 Å for some atom or 0.56 Å as a root mean square.", "Of three far references that were found, DFT was given only the one that a learned potential, PET-OMat, chose after relaxing each itself. No value here is the potential's.", "References were sought only in the crystal's primitive cell. An antipolar order that needs a larger cell wasn't tried, and could lie far lower, even below the crystal.", "Where a cation has a lone pair, as Pb, Bi and Sn can, r²SCAN can greatly overstate the polar distortion, as it did in PbTiO₃ and Sn₂P₂S₆.", "Spin–orbit coupling, which the path leaves out, may narrow the gap along it, and if it closes the gap the polarisation doesn't hold.", "The remaining notes are on the crystal's structure and ground state.", "Without spin–orbit coupling, the gap in r²SCAN of a compound of Pb, Bi or Po can be far wider than the real one, as it is in PbTe and Bi₂Te₃.", "With spin–orbit coupling a gap in r²SCAN is usually too narrow, so it needn't be nearer the real one than the gap without."], "caution": "Some of these results are doubtful; see the notes after them.", "values": {"spontaneous_polarisation_μC_per_cm2": 26.9, "switching_barrier_upper_bound_meV_per_atom": 191, "polar_well_depth_upper_bound_meV_per_atom": 156, "ideal_switching_field_upper_bound_MV_per_cm": 116, "its_components_along_the_axes_μC_per_cm2": {"c": 26.9}, "quanta_between_branches_μC_per_cm2": {"c": 45.5}, "shifts_along_the_polarisation_Å": {"Sr1": 0.32, "Sr2": -0.03, "Bi": -0.22, "Al": 1.25, "S1": 0.1, "S2": -0.23, "S3": -0.04, "S4": 0.12, "S5": 0.06}, "reference_band_gap_eV": 1.03, "reference_energy_above_the_crystal_meV_per_atom": 156, "reference_structure": {"space_group": "Cmcm", "cell": {"a": 4.104, "b": 19.452, "c": 11.415}, "sites": [["Sr", "8f", 0, 0.4057, 0.061], ["Bi", "4c", 0, 0.7288, 0.25], ["Al", "4c", 0, 0.0926, 0.25], ["S", "4a", 0, 0, 0], ["S", "4c", 0, 0.5408, 0.25], ["S", "4c", 0, 0.8595, 0.25], ["S", "8f", 0, 0.1772, 0.1001]]}}, "structure": {"cell": {"a": 3.971, "b": 17.741, "c": 12.581}, "sites": [["Sr", "4a", 0, 0.1115, 0], ["Sr", "4a", 0, 0.1262, 0.3504], ["Bi", "4a", 0, 0.2032, 0.646], ["Al", "4a", 0, 0.4505, 0.263], ["S", "4a", 0, 0.0245, 0.6716], ["S", "4a", 0, 0.2867, 0.9951], ["S", "4a", 0, 0.3271, 0.31], ["S", "4a", 0, 0.3484, 0.6729], ["S", "4a", 0, 0.4919, 0.9184]], "relaxed_in": "r²SCAN", "starting_structure": "a calculated one from the Alexandria database"}, "ground_state": {"method": "r²SCAN", "program": "dft", "energy_above_hull_meV_per_atom": 12, "magnetic_order": "none"}, "notes_on_the_results": {"notes": ["The shifts of the crystal's sites run from the reference to the crystal, and are measured from the mean of the S atoms. The largest shift in any direction is 1.47 Å, of Al.", "The path has a hump, 60% of the way from the crystal to the reference. It may be far smaller or absent on a better path, and another route could be easier. Without the hump, the barrier would be the reference's own height.", "The path has a gap at every point that was calculated.", "A far one, in space group C2/c, lies 300 meV per atom above the crystal. It gives no polarisation, since it has no gap, or one under 0.15 eV, in r²SCAN (whose gaps are usually too narrow)."]}, "run_times": {"this_property": ["r²SCAN relaxation, 2 runs (18 atoms): 37 s (20 k-points, 2 steps) and 71 s (24 k-points, 11 steps) on 4 vCPUs (Intel Xeon).", "r²SCAN relaxation, 2 runs (18 atoms): 18 s (24 k-points, 11 steps) and 39 s (108 k-points, 6 steps) on 16 vCPUs (Intel Xeon).", "r²SCAN single point (18 atoms, 80 k-points): 25 s on 4 vCPUs (Intel Xeon).", "r²SCAN single point (18 atoms, 240 k-points): 23 s on 16 vCPUs (Intel Xeon).", "r²SCAN single point with band energies (18 atoms, 20 k-points, bands at 48 k-points): 8 s on 16 vCPUs (AMD EPYC).", "r²SCAN single point with band energies (18 atoms, 20 k-points, bands at 9 k-points): 12 s on 4 vCPUs (Intel Xeon).", "r²SCAN single point with Berry-phase polarisation, 6 runs (18 atoms, 147 k-points): 16 to 39 s each on 16 vCPUs (Intel Xeon), summing to 2.4 min.", "The learned potential PET-OMat, screening of polarisation-switching paths (18 atoms, 3 paths): 15 s on 4 vCPUs (Intel Xeon).", "Together these used 73 vCPU-minutes."]}}